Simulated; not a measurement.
{"formula": "BAs", "space_group": "F-43m", "property": "the elastic constants, and the bulk, shear and Young's moduli, in a hybrid", "method": {"name": "small strains in a hybrid, starting from the crystal as relaxed in r²SCAN0", "program": "dft", "run_in": "r²SCAN0", "as_run": ["The DFT code strained the relaxed crystal in r²SCAN0. Its stresses are corrected for a coarse k-mesh by runs of r²SCAN."], "in_general": "The crystal is strained slightly along each independent direction, in the hybrid that relaxed it and its own magnetic order. Each cell's atoms are relaxed on a coarse k-mesh, and r²SCAN's change of stress on a fine one corrects for that, except in a magnetic or correlated insulator, or where a strain nearly closes r²SCAN's gap. The moduli are Hill's means at 0 K. The DFT code relaxes the crystal and each strained cell's atoms, and gives the stresses. Our own scripts combine them and fit the constants."}, "notes": ["The DFT code strained the relaxed crystal in r²SCAN0. Its stresses are corrected for a coarse k-mesh by runs of r²SCAN."], "structure": {"cell": {"a": 4.76}, "sites": [["B", "4a", 0, 0, 0], ["As", "4c", 0.25, 0.25, 0.25]], "relaxed_in": "r²SCAN0", "starting_structure": "a measured one from the Crystallography Open Database"}, "values": {"bulk_modulus_in_GPa": 151, "shear_modulus_in_GPa": 146, "Young's_modulus_in_GPa": 331}, "notes_on_the_results": {"notes": ["Elastic constants in GPa (atoms relaxed under strains of about 1%): C₁₁ = 309, C₁₂ = 71.7, C₄₄ = 168.", "A polycrystal, by Hill's mean: bulk modulus 151 GPa, shear modulus 146 GPa, Young's modulus 331 GPa, Poisson's ratio 0.13.", "Held at the hybrid's lattice and not its own, and with its atoms relaxed, r²SCAN gives a bulk modulus of 150 GPa and a shear modulus of 140 GPa."]}, "run_times": {"this_calculation": ["r²SCAN relaxation in a fixed cell for the elastic constants, 3 runs (2 atoms, 9×9×9 k-mesh): from 1 s (1 step) to 5 s (3 steps) on 4 vCPUs (AMD EPYC), summing to 11 s.", "r²SCAN0 relaxation in a fixed cell for the elastic constants, 2 runs (2 atoms, 6×6×6 k-mesh, 2 steps): 36 to 37 s each on 16 vCPUs (Intel Xeon).", "r²SCAN single point for the elastic constants, 4 runs (2 atoms): from 1 s (6×6×6 k-mesh) to 1 s (9×9×9 k-mesh) on 4 vCPUs (AMD EPYC), summing to 4 s.", "Together these used 20 vCPU-minutes."]}}